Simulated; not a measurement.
{"material": "amorphous Si₇₅Al₂₅ oxynitride with 71% N", "family": "silicate glasses and oxynitrides", "design": {"base": "Si", "second": "Al", "second_percent": 25, "third": null, "third_percent": 0, "fourth": null, "fourth_percent": 0, "nitrogen": 71}, "nominal_atomic_percent": {"Al": 10.49, "N": 41.22, "O": 16.83, "Si": 31.46}, "method": "One cell of this glass, which learned potentials quenched from the melt and DFT then relaxed. One cell's values scatter about the glass's. Springs kept the hot anions from pairing. So fast a quench leaves more disorder than a real glass has, and the composition may really crystallise or unmix. VASP then calculated the cells in r²SCAN+rVV10 at one k-point, without spin. A cell counts as relaxed if no force is over 0.15 eV/Å. A learned potential proposes how the ions follow a strain or a field, and directions in which it slides are pinned. That can leave one cell's modulus a fifth too high. The moduli are Voigt's averages, an upper bound. Neighbours are counted within 1.32 times the cation's usual distance to its three nearest anions, and their means are over the cations. The mean bond length averages each kind of bond's median. The formation energy is from the elements' crystals and molecules, whose runs had their own cutoff and k-meshes, with no correction. The electrons' responses are plain r²SCAN's. The spectrum is of independent electrons on a finer mesh, with the empty bands raised by HSE06's shift. Tauc's line is fitted where α is 30,000 to 200,000 per cm, and no gap is given where it ends well below the cells' lowest transitions. The index is at 633 nm, from ε∞ in a finite field, with that spectrum's dispersion.", "check_against_measurements": {"summary": "Against measurements on dense films and bulk glasses of oxides and oxynitrides, this method's mean error, and its root-mean-square error in a change, were: density 1% low and 5% (45 cases); Young's modulus 18% low and 21% (29 cases); index 1% high and 3% (34 cases); dielectric constant κ 3% low and 37% (76 cases); Tauc gap 13% low and 23% (31 cases, and 1 with no value). Over amorphous materials of all sorts, they were 1% high and 2% for 50 bond lengths, and 1% high and 13% for 53 coordination numbers. No formation energy or thermal conductivity was compared.", "properties": {"density": {"bar": "met", "least_change_taken_as_resolved": "12%"}, "Young's modulus": {"bar": "missed, with an error in a change of 21% (23% among films), against a bar of 11% and 64% for predicting no change", "least_change_taken_as_resolved": "26%"}, "refractive index": {"bar": "missed, with an error in a change of 4.1% among films, against a bar of 3.5% and 19% for predicting no change", "least_change_taken_as_resolved": "7%"}, "dielectric constant κ": {"bar": "missed, with an error in a change of 37% (45% among films), against a bar of 15% and 90% for predicting no change", "least_change_taken_as_resolved": "45%"}, "Tauc gap": {"bar": "missed, with an error in a change of 23%, against a bar of 9% and 39% for predicting no change", "least_change_taken_as_resolved": "26%"}, "mean bond length": {"bar": "missed, with an error in a change of 2.7% among films, against a bar of 2% and 22% for predicting no change", "least_change_taken_as_resolved": "4%"}, "mean coordination number": {"bar": "missed, with an error in a change of 13% (15% among films), against a bar of 10% and 69% for predicting no change", "least_change_taken_as_resolved": "17%"}}}, "atoms_in_the_cell": {"Al": 10, "N": 40, "O": 17, "Si": 31}, "density_g_per_cm3": 2.865, "youngs_modulus_gpa": 193.47, "mean_coordination": 3.976, "mean_bond_length_angstrom": 1.746, "formation_energy_ev_per_atom": -1.616, "bulk_modulus_gpa": 129.283, "shear_modulus_gpa": 77.352, "failures": [], "structure_from_the_learned_potential": {"cubic_cell_side_angstrom": 10.476, "positions_angstrom": {"Al": [[1.69, 6.673, 8.818], [0.179, 10.13, 5.466], [8.994, 6.248, 7.548], [9.819, 8.82, 8.288], [1.501, 4.111, 6.681], [2.988, 7.378, 4.525], [3.552, 10.117, 2.639], [7.485, 7.621, 10.153], [7.713, 10.356, 4.865], [4.476, 3.54, 8.325]], "N": [[9.096, 0.3, 6.082], [3.386, 9.07, 4.06], [8.928, 6.566, 0.082], [5.412, 5.366, 2.09], [0.607, 3.036, 7.907], [8.164, 7.853, 8.122], [7.604, 1.204, 0.852], [3.352, 3.668, 2.394], [2.943, 7.566, 6.348], [3.441, 7.134, 8.934], [5.354, 7.998, 7.592], [10.135, 10.048, 1.113], [3.973, 5.871, 4.313], [7.249, 8.553, 5.428], [5.771, 2.62, 7.323], [2.816, 9.638, 8.206], [0.63, 8.37, 9.602], [9.142, 10.361, 8.99], [0.442, 7.648, 1.842], [1.934, 3.212, 0.03], [4.083, 5.033, 7.106], [5.096, 10.15, 1.705], [3.097, 2.134, 8.195], [1.043, 5.859, 10.238], [1.181, 6.75, 4.331], [7.533, 5.716, 3.951], [4.581, 4.119, 10.147], [3.344, 1.16, 3.709], [0.536, 4.798, 2.111], [2.65, 3.574, 5.258], [9.159, 6.45, 5.664], [0.37, 8.511, 6.623], [0.773, 5.864, 7.207], [4.362, 0.355, 6.321], [7.537, 9.194, 0.6], [1.929, 0.068, 6.057], [5.529, 3.931, 4.808], [7.334, 4.161, 0.51], [9.783, 3.674, 10.24], [8.533, 4.793, 8.393]], "O": [[7.38, 10.4, 3.198], [4.888, 9.819, 9.583], [1.148, 0.784, 9.604], [7.973, 3.782, 5.851], [9.24, 2.781, 2.283], [6.701, 1.39, 5.416], [1.07, 2.405, 3.378], [6.2, 6.435, 10.148], [8.477, 2.211, 8.06], [6.871, 3.165, 2.83], [2.63, 9.938, 0.84], [3.995, 1.666, 0.379], [10.016, 4.156, 4.49], [0.193, 9.775, 3.782], [8.789, 8.125, 3.283], [2.725, 6.411, 2.155], [6.867, 10.366, 7.484]], "Si": [[6.525, 3.072, 5.845], [3.04, 0.67, 7.374], [0.04, 7.122, 0.264], [4.16, 8.66, 8.705], [3.518, 3.208, 0.691], [6.892, 8.522, 7.103], [4.078, 6.734, 7.386], [7.796, 2.795, 1.507], [2.649, 2.697, 3.709], [8.676, 4.922, 4.943], [5.793, 1.015, 6.786], [9.516, 3.388, 8.53], [10.433, 3.505, 3.041], [5.833, 5.043, 0.428], [1.635, 2.282, 9.098], [4.221, 0.097, 0.36], [8.036, 7.346, 4.486], [8.67, 10.433, 0.181], [0.444, 6.871, 5.832], [10.057, 8.95, 2.544], [3.332, 0.028, 4.951], [1.052, 9.914, 0.053], [2.065, 8.901, 6.857], [4.052, 4.597, 5.41], [1.142, 6.337, 2.677], [6.78, 10.315, 1.701], [8.576, 4.942, 10.132], [0.741, 4.355, 0.42], [3.826, 5.333, 2.703], [8.574, 0.673, 7.639], [6.301, 4.614, 3.362]]}}, "structure_relaxed_by_dft": {"cubic_cell_side_angstrom": 10.457, "positions_angstrom": {"Al": [[1.689, 6.656, 8.802], [0.184, 10.13, 5.446], [9.015, 6.211, 7.542], [9.809, 8.796, 8.267], [1.384, 4.076, 6.598], [2.985, 7.367, 4.53], [3.537, 10.082, 2.625], [7.474, 7.601, 10.102], [7.693, 10.339, 4.84], [4.469, 3.541, 8.31]], "N": [[9.08, 0.315, 6.05], [3.392, 9.049, 4.059], [8.91, 6.544, 0.082], [5.4, 5.378, 2.087], [0.582, 3.009, 7.886], [8.159, 7.821, 8.107], [7.6, 1.204, 0.844], [3.345, 3.672, 2.398], [2.921, 7.534, 6.36], [3.439, 7.132, 8.935], [5.35, 8.001, 7.586], [10.121, 10.024, 1.097], [3.959, 5.863, 4.316], [7.225, 8.536, 5.409], [5.763, 2.612, 7.314], [2.796, 9.624, 8.204], [0.639, 8.341, 9.577], [9.148, 10.339, 8.955], [0.443, 7.638, 1.831], [1.926, 3.198, 0.042], [4.125, 5.033, 7.102], [5.088, 10.111, 1.699], [3.098, 2.135, 8.19], [1.052, 5.836, 10.226], [1.182, 6.75, 4.324], [7.539, 5.688, 3.923], [4.563, 4.124, 10.133], [3.358, 1.158, 3.693], [0.528, 4.79, 2.127], [2.632, 3.569, 5.256], [9.138, 6.454, 5.647], [0.365, 8.511, 6.601], [0.727, 5.851, 7.196], [4.361, 0.346, 6.324], [7.519, 9.178, 0.56], [1.934, 0.08, 6.042], [5.515, 3.929, 4.803], [7.309, 4.159, 0.526], [9.754, 3.657, 10.237], [8.5, 4.762, 8.373]], "O": [[7.386, 10.371, 3.172], [4.881, 9.854, 9.535], [1.152, 0.784, 9.589], [7.966, 3.759, 5.829], [9.189, 2.804, 2.338], [6.682, 1.385, 5.395], [1.068, 2.385, 3.375], [6.196, 6.414, 10.097], [8.426, 2.192, 8.06], [6.804, 3.13, 2.81], [2.637, 9.915, 0.846], [4.002, 1.676, 0.39], [10.044, 4.155, 4.539], [0.204, 9.754, 3.772], [8.777, 8.107, 3.262], [2.719, 6.41, 2.146], [6.874, 10.343, 7.462]], "Si": [[6.506, 3.066, 5.833], [3.036, 0.675, 7.373], [0.04, 7.1, 0.262], [4.149, 8.661, 8.697], [3.512, 3.213, 0.698], [6.891, 8.499, 7.09], [4.089, 6.72, 7.392], [7.769, 2.791, 1.509], [2.652, 2.692, 3.706], [8.668, 4.913, 4.943], [5.789, 1.013, 6.779], [9.478, 3.358, 8.53], [10.417, 3.502, 3.065], [5.813, 5.043, 0.429], [1.632, 2.281, 9.081], [4.227, 0.11, 0.363], [8.016, 7.332, 4.462], [8.659, 10.419, 0.161], [0.442, 6.877, 5.818], [10.043, 8.944, 2.525], [3.343, 0.034, 4.941], [1.057, 9.884, 0.044], [2.06, 8.89, 6.847], [4.04, 4.59, 5.416], [1.141, 6.334, 2.673], [6.772, 10.284, 1.679], [8.544, 4.927, 10.112], [0.733, 4.339, 0.434], [3.819, 5.339, 2.702], [8.563, 0.666, 7.611], [6.284, 4.594, 3.348]]}}, "run_times": ["melt and quench on the learned potential PET-MAD-S 1.6 (with VASP's single points, to correct its pressure), 6 runs (98 to 100 atoms): 3,131 to 7,920 s each on 4 vCPUs (AMD EPYC, Intel Xeon).", "r²SCAN+rVV10 relaxation in VASP, 6 runs (98 to 100 atoms): 216 to 509 s each on 16 vCPUs (AMD EPYC, Intel Xeon).", "r²SCAN response to a field in VASP, 4 runs (98 to 100 atoms): 552 to 661 s each on 16 vCPUs (AMD EPYC, Intel Xeon).", "r²SCAN+rVV10 force constants in VASP, 4 runs (98 to 100 atoms): 385 to 934 s each on 16 vCPUs (AMD EPYC, Intel Xeon).", "r²SCAN+rVV10 elastic constants in VASP, 6 runs (98 to 100 atoms): 554 to 1,428 s each on 16 vCPUs (AMD EPYC, Intel Xeon).", "HSE06 levels in VASP, 4 runs (98 to 100 atoms): 115 to 130 s each on 16 vCPUs (AMD EPYC, Intel Xeon).", "r²SCAN optical spectrum in VASP, 4 runs (98 to 100 atoms): 428 to 830 s each on 16 vCPUs (AMD EPYC, Intel Xeon)."]}